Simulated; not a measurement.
{"formula": "Hf2AgAu", "space_group": "P4mm", "property": "Bader charges", "method": {"name": "r²SCAN, with Bader's analysis of the density", "program": "our DFT code", "known_error": "In our tests on over 100 crystals, our DFT code's and VASP's mean charges of an element differed by 0.01 e in the median, and by about 0.3 e at most, in perchlorates, where our DFT code's match a calculation with all the electrons."}, "notes": ["Sites are numbered by element in the order of the structure's list, and are given only where an element's atoms differ by 0.05 e or more.", "A Bader charge is not an oxidation state: in a salt it's usually smaller, and in an alloy it also counts how the atoms share the space.", "Our own script averages the atoms' charges, and gives any maximum of the density on a bond between two like atoms of a non-metal or metalloid to those atoms.", "Electrons between the atoms, as in an electride, count as an atom's unless the density has a maximum there.", "The values leave out spin–orbit coupling."], "structure": {"cell": {"a": 3.461, "c": 6.434}, "sites": [["Hf", "1a", 0, 0, 0], ["Hf", "1b", 0.5, 0.5, 0.2904], ["Ag", "1a", 0, 0, 0.5291], ["Au", "1b", 0.5, 0.5, 0.7707]], "relaxed_in": "r²SCAN", "starting_structure": "a calculated one from the Open Quantum Materials Database"}, "values": {"mean_charges_e": {"Hf": 0.97, "Ag": -0.65, "Au": -1.18}, "charges_of_unlike_sites_e": {"Hf1": 1.08, "Hf2": 0.87}, "mean_basin_volumes_Å3": {"Hf": 17.2, "Ag": 19.5, "Au": 22.6}, "electrons_outside_the_atoms_per_formula_unit": 0.12}, "ground_state": {"method": "r²SCAN", "program": "our DFT code", "energy_above_hull_meV_per_atom": 0, "magnetic_order": "none"}, "notes_on_the_results": {"notes": ["The density has maxima away from the nuclei, whose 0.12 electrons per formula unit belong to no atom."]}, "run_times": {"this_property": ["Our DFT code, r²SCAN single point with Bader charges (4 atoms, 2,744 k-points): 44 s on 4 vCPUs (AMD EPYC)."]}}